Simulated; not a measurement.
{"formula": "Ca2CoC", "space_group": "I-42d", "property": "magnetic ground state among collinear orders", "method": {"name": "r²SCAN", "program": "dft", "known_error": "On metals of V to Ni other than oxides and halides in our tests, it told rightly whether a magnet has a net moment or is an antiferromagnet in 82 of 96, made strong magnets' net moments 14% too large on average, and gave moments to 13 of 22 that have no magnetic order. Its competing phases and elements may have used any of our builds. Put on one zero, their energies agreed within 0.13 meV per atom in nine of ten, but about one magnetic run in fifty ended in another state."}, "notes": ["The moments are spins alone, and a site's is that within a sphere whose radius is about 0.4 of its atom's shortest bond.", "r²SCAN puts the magnetic metals Cr, Fe and Co too low in energy beside many of their compounds, so one that has been made can seem unstable, most of all where that element is among its competing phases.", "Plain r²SCAN's moments in the antiferromagnetic metals that we tested were about right where the measured ones are large, but 1 to 2 μB too high where those are about 2 μB or less. Plain r²SCAN also gives moments, small or large, to many metals that have no magnetic order."], "caution": "Some of these results are doubtful; see the notes after them.", "structure": {"cell": {"a": 9.94, "c": 3.616}, "sites": [["Ca", "8d", 0.4521, 0.25, 0.125], ["Co", "4a", 0, 0, 0], ["C", "4b", 0, 0, 0.5]], "relaxed_in": "r²SCAN", "starting_structure": "a calculated one from the Alexandria database"}, "values": {"magnetic_order": "antiferromagnetic", "kind_of_order_is_decided_in_this_method": true, "net_moment_μB_per_formula_unit": 0.0, "site_moments_μB": {"Co": [1.07, -1.07]}, "list_of_orders": [{"order": "the ground state's order (spins opposed in all of the Co–Co pairs at 3.59 Å and 1/4 at 5.03 Å)", "energy_meV_per_magnetic_atom": -82}, {"order": "spins opposed in all of the Co–Co pairs at 3.59 Å and 3/4 at 5.03 Å", "energy_meV_per_magnetic_atom": -46}, {"order": "parallel spins (no moment on Co)", "energy_meV_per_magnetic_atom": 0}, {"order": "no moments", "energy_meV_per_magnetic_atom": 19.3}]}, "ground_state": {"method": "r²SCAN", "program": "dft", "energy_above_hull_meV_per_atom": 84}, "notes_on_the_results": {"notes": ["By their coarse meshes of k-points, the list's energies can be several meV off.", "Spins are opposed in all of the Co–Co pairs at 3.62 Å and in 1/4 at 5.05 Å.", "This is the lowest state found from eight collinear starts. The list's distances and energies, per Co, are from rougher runs with fewer k-points, on the structure relaxed from parallel spins. With the two compared states relaxed and with the full k-points, this state lies 90 meV per Co below parallel spins.", "In its magnetic order, a distortion strains the crystal by up to 0.8% and shifts atoms by up to 0.04 Å, which is averaged out in the structure that is given."]}}